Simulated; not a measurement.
{"formula": "Nd2CuO4", "space_group": "I4/mmm", "property": "the optical frequencies, with the atoms that move in each", "method": {"name": "lattice dynamics at Γ, starting from the crystal as relaxed in HSE06", "program": "our DFT code", "run_in": "HSE06", "as_run": ["Our DFT code calculated the vibrations at Γ by perturbation theory in HSE06, for the relaxed crystal, in its magnetic order and averaged over that order's domains. The force constants come from a coarser k-mesh than usual, on which soft polar vibrations come out too soft."], "in_general": "The harmonic frequencies at the zone centre of the primitive cell are calculated in the ground state's own method and magnetic order, for a metal or an insulator. They leave out the longitudinal shift, anharmonicity and the rest of the zone, so they can't show that a crystal is stable. Against 15 or more crystals' measurements, r²SCAN's and HSE06's highest frequency was typically 2 or 3% off, more if soft. Our DFT code gives the force constants, or VASP the forces on displaced atoms, from which our own scripts take them. The scripts impose the crystal's symmetry and the acoustic sum rule, and find the modes.", "caveats": ["Our PAW files hold the 4f electrons of Nd in the core, as those of a trivalent ion, so its 4f moments and levels are left out unless a method treats that shell by name."]}, "notes": ["Our DFT code calculated the vibrations at Γ by perturbation theory in HSE06, for the relaxed crystal, in its magnetic order and averaged over that order's domains. The force constants come from a coarser k-mesh than usual, on which soft polar vibrations come out too soft."], "structure": {"cell": {"a": 3.95, "c": 12.23}, "sites": [["Nd", "4e", 0, 0, 0.3508], ["Cu", "2a", 0, 0, 0], ["O", "4c", 0, 0.5, 0], ["O", "4d", 0, 0.5, 0.25]], "relaxed_in": "HSE06", "starting_structure": "a measured one from the Crystallography Open Database"}, "values": {"lowest_optical_vibration_at_Γ_in_cm⁻¹": 120, "highest_vibration_at_Γ_without_the_longitudinal_shift_in_cm⁻¹": 521}, "notes_on_the_results": {"notes": ["Optical vibrations at Γ in cm⁻¹, each with the element that has the largest share of its kinetic energy: 120 (×2, 51% Cu), 125 (×2, 99% Nd), 136 (72% Cu), 232 (100% Nd), 269 (100% O), 272 (82% O), 294 (×2, 78% O), 348 (100% O), 363 (×2, 88% O), 497 (×2, 91% O), 512 (×2, 99% O), 521 (97% O). In a polar crystal these are the transverse frequencies.", "Each element's frequency in cm⁻¹, if one of its atoms moved in every primitive cell, all in step, with the other atoms held, as a root mean square over sites and directions: Nd 149, Cu 208 and O 394. That leaves out the forces between an atom and its own copies, the nearest 4.0 Å away, so an atom that moved alone could be far faster. The root mean square of all the frequencies at Γ, with the three acoustic ones as zero, is 318 cm⁻¹."]}, "run_times": {"this_calculation": ["Our DFT code, HSE06 DFPT Γ-point phonons with their ground state (14 atoms, 3×3×3 k-mesh, spin-polarised): 27 min on 16 vCPUs (Intel Xeon)."]}}